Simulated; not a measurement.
{"material": "amorphous Sc₀.₈Ta₀.₂O₁.₂₄N₀.₃₁ on Si₃Ge", "family": "amorphous insulators on silicon, germanium and other cubic channels", "design": {"channel": "Si3Ge", "host": "Sc", "guest": "Ta", "share": 0.2, "nitrogen": 0.2}, "what": "one periodic stack of amorphous Sc₀.₈Ta₀.₂O₁.₂₄N₀.₃₁ and Si₃Ge(001), with two interfaces", "formula": "Sc40Ta10Ge24N18O74Si64", "method": "A stack is periodic, with two abrupt interfaces on Si₃Ge(001), and has no native oxide, interlayer, hydrogen or fixed charge. The insulator has just enough extra anions to take the electrons of the faces' cut bonds. The channel is an unstrained, ordered cell of eight atoms, and not a random alloy. The insulator was melted and quenched between the faces by the learned potential PET-MAD, with every mass set to 25 u, under restraints that keep the channel whole, its back bonds free of anions, the anions apart and the film unpolarised. Then r²SCAN relaxed it for up to about eight steps at one k-point, with the channel's inner planes held, and lined up the two sides by the potentials at their atoms. The insulator's edges are medians over 6 cells of the glass alone, which PET-MAD quenched and r²SCAN relaxed. They are from PBE0 with 1/ε∞ of exact exchange, in one snapshot of PET-MAD's zero-point and 300 K vibrations. The channel's edges are HSE06's at r²SCAN's lattice, with the valence edge raised as spin–orbit coupling raises r²SCAN's. The code is our DFT code, but for the channel's lattice and spin–orbit shift and the glass's ε∞, which are VASP's.", "check_against_measurements": {"summary": "This method failed its check, against internal photoemission from one group on 12 channels and photoemission from seven groups on silicon. Between channels, a change in the insulator's conduction edge over the channel's valence edge was 0.68 eV off (root mean square), where 0.5 was allowed and predicting no change gives 0.70. A change of insulator was 0.69 eV off for electrons, against 0.64, and 0.87 for holes, against 0.92. Without silica, both were about twice as far off as predicting no change. Against internal photoemission, the conduction edges of insulators other than silica lay 0.5 eV too low on silicon, on average, and 0.5 eV too high on germanium. Barriers for holes were 0.7 eV too high on average, and Al₂O₃'s and HfO₂'s on silicon 0.9 to 2.3 eV too high. Nine of the alloy channels weren't compared, SiGe among them. The channel's gap, which the barrier for electrons subtracts, is unchecked, as are the density, the permittivity and the bonds.", "properties": {}}, "caveats": ["The potential feels no long-range field, and it sets where the ions near the interface end up, and so the interface's dipole. Melting eight pairs again in r²SCAN moved their mean barriers by up to 0.7 eV, and the standard errors leave that out.", "A stack has a gap if r²SCAN gives it over 0.3 eV at its one k-point. The others are averaged in, and the mean is unsound if they are the majority.", "By our own rule, a cell is partly crystallised if its cations' strongest Bragg peak is over half a perfect crystal's. Glassy ones have 0.15 to 0.4 of it, and some lie between.", "The hybrid's gaps of these glasses can miss those of real films by about 2 eV either way. Silica's is 9.9 eV against a measured 8.9 (Afanas'ev and Stesmans, 2000)."], "against_photoemission": "This very pair wasn't compared. In the check's Sc₂O₃ on Si, the insulator's conduction edge over the channel's valence edge is 0.33 eV below one group's measured value, and the barrier for holes is 0.51 eV above what follows from that group's gap of the insulator. Nitrogen moves the valence edge, and this design may miss by another amount.", "this_stack": {"electron_barrier_ev": 1.464, "hole_barrier_ev": 2.245, "r2scan_gap_at_one_k_point_ev": 0.031}, "mean_of_all_stacks": {"electron_barrier_ev": 1.305, "hole_barrier_ev": 2.404, "percent_with_a_gap": 70.0}, "partly_crystallised": false, "strongest_bragg_peak_of_the_cations": 0.361, "mean_atom_of_the_channel_faces": {"bonds_to_insulator_anions": 1.875, "bonds_to_insulator_cations": 0.0, "bonds_along_the_face": 0.125, "share_with_under_four_bonds": 0.0}, "largest_force_left_ev_angstrom": 0.106, "quench_ps": 13.8, "structure_from_learned_potential": {"lattice_angstrom": [[10.99, 0.0, 0.0], [0.0, 10.99, 0.0], [0.0, 0.0, 31.725]], "sites_fractional": [["Si", 0.9702, 0.9773, 0.4343], ["Si", 0.2609, 0.269, 0.4268], ["Si", 0.0065, 0.5328, 0.4347], ["Si", 0.2252, 0.7268, 0.4383], ["Si", 0.5208, 0.0262, 0.4396], ["Si", 0.7337, 0.2145, 0.4394], ["Si", 0.4819, 0.4706, 0.4423], ["Si", 0.7635, 0.7764, 0.4307], ["Ge", 0.1106, 0.3808, 0.3908], ["Si", 0.3806, 0.1249, 0.3913], ["Ge", 0.1206, 0.8696, 0.3932], ["Si", 0.378, 0.623, 0.3971], ["Ge", 0.6281, 0.3676, 0.3968], ["Si", 0.8699, 0.1208, 0.3908], ["Ge", 0.6143, 0.8813, 0.3919], ["Si", 0.8747, 0.6367, 0.3885], ["Si", 0.9938, 0.2471, 0.3475], ["Ge", 0.2504, 0.9985, 0.3486], ["Si", 0.0017, 0.7517, 0.3453], ["Ge", 0.2519, 0.5034, 0.3483], ["Si", 0.5022, 0.2511, 0.3478], ["Ge", 0.7466, 0.9992, 0.346], ["Si", 0.4953, 0.7471, 0.3493], ["Ge", 0.7489, 0.4987, 0.3489], ["Si", 0.1236, 0.1264, 0.3031], ["Si", 0.3764, 0.3736, 0.3031], ["Si", 0.1236, 0.6264, 0.3031], ["Si", 0.3764, 0.8736, 0.3031], ["Si", 0.6236, 0.1264, 0.3031], ["Si", 0.8764, 0.3736, 0.3031], ["Si", 0.6236, 0.6264, 0.3031], ["Si", 0.8764, 0.8736, 0.3031], ["Si", 0.9986, 0.0014, 0.2608], ["Si", 0.2514, 0.2486, 0.2608], ["Si", 0.9986, 0.5014, 0.2608], ["Si", 0.2514, 0.7486, 0.2608], ["Si", 0.4986, 0.0014, 0.2608], ["Si", 0.7514, 0.2486, 0.2608], ["Si", 0.4986, 0.5014, 0.2608], ["Si", 0.7514, 0.7486, 0.2608], ["Ge", 0.1236, 0.3736, 0.2175], ["Si", 0.3764, 0.1264, 0.2175], ["Ge", 0.1236, 0.8736, 0.2175], ["Si", 0.3764, 0.6264, 0.2175], ["Ge", 0.6236, 0.3736, 0.2175], ["Si", 0.8764, 0.1264, 0.2175], ["Ge", 0.6236, 0.8736, 0.2175], ["Si", 0.8764, 0.6264, 0.2175], ["Si", 0.9986, 0.2486, 0.1732], ["Ge", 0.2514, 0.0014, 0.1732], ["Si", 0.9986, 0.7486, 0.1732], ["Ge", 0.2514, 0.5014, 0.1732], ["Si", 0.4986, 0.2486, 0.1732], ["Ge", 0.7514, 0.0014, 0.1732], ["Si", 0.4986, 0.7486, 0.1732], ["Ge", 0.7514, 0.5014, 0.1732], ["Si", 0.1236, 0.1264, 0.1299], ["Si", 0.3764, 0.3736, 0.1299], ["Si", 0.1236, 0.6264, 0.1299], ["Si", 0.3764, 0.8736, 0.1299], ["Si", 0.6236, 0.1264, 0.1299], ["Si", 0.8764, 0.3736, 0.1299], ["Si", 0.6236, 0.6264, 0.1299], ["Si", 0.8764, 0.8736, 0.1299], ["Si", 0.9956, 0.999, 0.0874], ["Si", 0.2555, 0.2501, 0.0872], ["Si", 0.9933, 0.5034, 0.0891], ["Si", 0.2584, 0.7486, 0.0861], ["Si", 0.49, 0.0058, 0.0876], ["Si", 0.7498, 0.2522, 0.0853], ["Si", 0.5013, 0.498, 0.0827], ["Si", 0.7507, 0.7523, 0.0865], ["Ge", 0.1185, 0.3742, 0.0489], ["Si", 0.3815, 0.1357, 0.0407], ["Ge", 0.1294, 0.8787, 0.0452], ["Si", 0.3767, 0.6253, 0.0381], ["Ge", 0.6274, 0.3687, 0.035], ["Si", 0.8687, 0.1202, 0.0438], ["Ge", 0.6105, 0.874, 0.0466], ["Si", 0.8831, 0.6327, 0.0433], ["Si", 0.0089, 0.2349, 0.0045], ["Ge", 0.2207, 0.0365, 0.9987], ["Si", 0.0482, 0.7158, 0.0049], ["Ge", 0.1929, 0.5397, 0.0045], ["Si", 0.5136, 0.2323, 0.9867], ["Ge", 0.709, 0.0194, 0.9996], ["Si", 0.5293, 0.7316, 0.9958], ["Ge", 0.7571, 0.5266, 0.9908], ["O", 0.9827, 0.7664, 0.76], ["N", 0.7403, 0.3543, 0.7692], ["O", 0.613, 0.8951, 0.6445], ["O", 0.0898, 0.5152, 0.7931], ["O", 0.966, 0.2152, 0.5503], ["Ta", 0.3151, 0.4024, 0.9198], ["N", 0.0831, 0.9657, 0.8712], ["O", 0.5355, 0.2173, 0.8694], ["O", 0.1629, 0.0424, 0.7828], ["O", 0.9577, 0.9297, 0.5877], ["N", 0.9082, 0.9643, 0.8082], ["Sc", 0.3951, 0.2157, 0.6865], ["Sc", 0.639, 0.1894, 0.6293], ["O", 0.4449, 0.2024, 0.6272], ["O", 0.2261, 0.265, 0.5531], ["Sc", 0.3269, 0.3581, 0.5114], ["O", 0.895, 0.6446, 0.6339], ["Sc", 0.917, 0.971, 0.7418], ["O", 0.3858, 0.9562, 0.8011], ["Ta", 0.893, 0.3699, 0.5211], ["N", 0.6124, 0.1234, 0.9659], ["N", 0.406, 0.6408, 0.6661], ["O", 0.8431, 0.5957, 0.8093], ["N", 0.1136, 0.1532, 0.9777], ["Ta", 0.8951, 0.7836, 0.8133], ["Sc", 0.3901, 0.9089, 0.9127], ["O", 0.6578, 0.361, 0.61], ["Sc", 0.8078, 0.4566, 0.6339], ["N", 0.1059, 0.6121, 0.7012], ["O", 0.6916, 0.118, 0.5687], ["O", 0.2827, 0.7876, 0.8839], ["O", 0.2139, 0.2341, 0.4742], ["Sc", 0.4258, 0.1637, 0.82], ["Sc", 0.088, 0.595, 0.5278], ["O", 0.7225, 0.7978, 0.8053], ["O", 0.2646, 0.7814, 0.483], ["O", 0.8314, 0.5366, 0.9384], ["O", 0.5094, 0.3279, 0.7965], ["O", 0.8102, 0.8546, 0.706], ["O", 0.2102, 0.4475, 0.6269], ["Ta", 0.9082, 0.0552, 0.8626], ["Sc", 0.2203, 0.736, 0.6682], ["N", 0.2604, 0.9717, 0.9486], ["O", 0.3949, 0.7527, 0.5704], ["O", 0.0502, 0.8299, 0.6603], ["O", 0.2602, 0.0853, 0.7008], ["O", 0.7536, 0.3381, 0.6824], ["O", 0.5796, 0.1112, 0.6886], ["O", 0.455, 0.996, 0.5701], ["Sc", 0.9265, 0.4588, 0.7707], ["O", 0.1631, 0.1517, 0.6213], ["Sc", 0.5605, 0.0965, 0.526], ["Sc", 0.8035, 0.6217, 0.5121], ["O", 0.7063, 0.7087, 0.4715], ["N", 0.1873, 0.4754, 0.951], ["O", 0.713, 0.4684, 0.8565], ["Sc", 0.6754, 0.8244, 0.9185], ["N", 0.1429, 0.693, 0.5891], ["O", 0.3605, 0.3749, 0.4444], ["Sc", 0.6167, 0.1873, 0.7495], ["O", 0.8225, 0.1334, 0.6393], ["Ta", 0.2124, 0.9493, 0.8284], ["Sc", 0.5805, 0.4016, 0.5527], ["Sc", 0.8975, 0.2238, 0.6894], ["O", 0.7536, 0.8954, 0.9678], ["O", 0.1193, 0.6228, 0.4542], ["Ta", 0.8523, 0.569, 0.8796], ["Sc", 0.324, 0.1357, 0.5845], ["Sc", 0.9347, 0.6987, 0.6959], ["O", 0.8679, 0.8738, 0.4474], ["O", 0.1977, 0.7799, 0.8107], ["O", 0.2854, 0.7944, 0.7272], ["O", 0.3351, 0.5793, 0.7714], ["O", 0.9741, 0.3599, 0.6466], ["Sc", 0.1584, 0.6627, 0.7605], ["Sc", 0.3627, 0.9702, 0.7381], ["Ta", 0.6851, 0.4567, 0.7255], ["Sc", 0.653, 0.625, 0.8183], ["O", 0.6382, 0.6404, 0.9796], ["O", 0.4252, 0.1587, 0.7492], ["Sc", 0.1709, 0.4077, 0.8375], ["N", 0.4287, 0.3197, 0.9549], ["O", 0.0202, 0.4451, 0.5573], ["Sc", 0.6645, 0.3097, 0.8336], ["Sc", 0.1698, 0.1057, 0.9108], ["O", 0.5987, 0.0877, 0.8013], ["Sc", 0.8662, 0.0838, 0.5826], ["O", 0.562, 0.9391, 0.8812], ["O", 0.4612, 0.9738, 0.484], ["O", 0.5001, 0.8037, 0.9517], ["N", 0.5081, 0.392, 0.7021], ["N", 0.6273, 0.122, 0.4615], ["Ta", 0.659, 0.945, 0.6979], ["Sc", 0.0987, 0.7996, 0.9029], ["Ta", 0.9907, 0.7617, 0.6008], ["O", 0.7727, 0.0799, 0.7294], ["Sc", 0.0366, 0.3499, 0.9225], ["O", 0.9311, 0.7024, 0.5454], ["O", 0.0222, 0.0835, 0.7068], ["O", 0.7116, 0.6851, 0.8806], ["O", 0.8156, 0.2722, 0.4781], ["Sc", 0.448, 0.6938, 0.7326], ["N", 0.7634, 0.4591, 0.544], ["N", 0.9372, 0.5052, 0.4826], ["N", 0.956, 0.7197, 0.867], ["O", 0.0147, 0.3218, 0.7334], ["O", 0.0215, 0.0386, 0.4764], ["O", 0.4638, 0.4872, 0.5929], ["Sc", 0.1226, 0.4365, 0.6828], ["Sc", 0.6433, 0.1018, 0.8976], ["Sc", 0.346, 0.8845, 0.5258], ["O", 0.9855, 0.4496, 0.8716], ["O", 0.5068, 0.4703, 0.4935], ["O", 0.6639, 0.5588, 0.6627], ["O", 0.2553, 0.5175, 0.531], ["N", 0.207, 0.2941, 0.8926], ["O", 0.316, 0.5042, 0.8654], ["O", 0.2522, 0.2938, 0.7964], ["Sc", 0.142, 0.0114, 0.6586], ["O", 0.2308, 0.0165, 0.542], ["Sc", 0.1187, 0.1308, 0.5164], ["O", 0.7805, 0.1799, 0.8578], ["Sc", 0.1591, 0.1991, 0.7437], ["O", 0.7998, 0.9664, 0.8935], ["Ta", 0.5057, 0.5034, 0.6526], ["Sc", 0.3061, 0.5906, 0.5859], ["Sc", 0.3782, 0.396, 0.7599], ["Sc", 0.4498, 0.8643, 0.6155], ["O", 0.2589, 0.3324, 0.7113], ["O", 0.2937, 0.9025, 0.6445], ["Sc", 0.1054, 0.3246, 0.5973], ["O", 0.9956, 0.1772, 0.8951], ["O", 0.9352, 0.3267, 0.9738], ["O", 0.4962, 0.7262, 0.8217], ["O", 0.3108, 0.0551, 0.8659], ["Sc", 0.5671, 0.9052, 0.8094], ["O", 0.8441, 0.5432, 0.7209], ["O", 0.47, 0.2529, 0.5372], ["N", 0.5393, 0.8771, 0.7348], ["O", 0.5972, 0.5872, 0.7547], ["Sc", 0.3351, 0.6701, 0.837], ["O", 0.0303, 0.7555, 0.9567]]}, "structure_after_r2scan": {"lattice_angstrom": [[10.99, 0.0, 0.0], [0.0, 10.99, 0.0], [0.0, 0.0, 31.725]], "sites_fractional": [["Si", 0.9743, 0.9767, 0.4329], ["Si", 0.267, 0.2693, 0.4289], ["Si", 0.007, 0.5273, 0.4341], ["Si", 0.2272, 0.7204, 0.4375], ["Si", 0.5221, 0.0227, 0.4378], ["Si", 0.7357, 0.2121, 0.4392], ["Si", 0.4875, 0.469, 0.4431], ["Si", 0.7698, 0.7734, 0.4307], ["Ge", 0.1137, 0.3761, 0.3917], ["Si", 0.3814, 0.1248, 0.3914], ["Ge", 0.1245, 0.8673, 0.3929], ["Si", 0.3812, 0.6196, 0.3971], ["Ge", 0.6299, 0.3667, 0.3965], ["Si", 0.8726, 0.1207, 0.3903], ["Ge", 0.6167, 0.8754, 0.392], ["Si", 0.8769, 0.6331, 0.3882], ["Si", 0.9951, 0.2468, 0.3472], ["Ge", 0.2511, 0.9993, 0.3482], ["Si", 0.0023, 0.7514, 0.3453], ["Ge", 0.2521, 0.5021, 0.3485], ["Si", 0.5025, 0.2511, 0.3478], ["Ge", 0.7468, 0.9987, 0.3463], ["Si", 0.4955, 0.7456, 0.3488], ["Ge", 0.7491, 0.4982, 0.3484], ["Si", 0.1236, 0.1264, 0.3031], ["Si", 0.3764, 0.3736, 0.3031], ["Si", 0.1236, 0.6264, 0.3031], ["Si", 0.3764, 0.8736, 0.3031], ["Si", 0.6236, 0.1264, 0.3031], ["Si", 0.8764, 0.3736, 0.3031], ["Si", 0.6236, 0.6264, 0.3031], ["Si", 0.8764, 0.8736, 0.3031], ["Si", 0.9986, 0.0014, 0.2608], ["Si", 0.2514, 0.2486, 0.2608], ["Si", 0.9986, 0.5014, 0.2608], ["Si", 0.2514, 0.7486, 0.2608], ["Si", 0.4986, 0.0014, 0.2608], ["Si", 0.7514, 0.2486, 0.2608], ["Si", 0.4986, 0.5014, 0.2608], ["Si", 0.7514, 0.7486, 0.2608], ["Ge", 0.1236, 0.3736, 0.2175], ["Si", 0.3764, 0.1264, 0.2175], ["Ge", 0.1236, 0.8736, 0.2175], ["Si", 0.3764, 0.6264, 0.2175], ["Ge", 0.6236, 0.3736, 0.2175], ["Si", 0.8764, 0.1264, 0.2175], ["Ge", 0.6236, 0.8736, 0.2175], ["Si", 0.8764, 0.6264, 0.2175], ["Si", 0.9986, 0.2486, 0.1732], ["Ge", 0.2514, 0.0014, 0.1732], ["Si", 0.9986, 0.7486, 0.1732], ["Ge", 0.2514, 0.5014, 0.1732], ["Si", 0.4986, 0.2486, 0.1732], ["Ge", 0.7514, 0.0014, 0.1732], ["Si", 0.4986, 0.7486, 0.1732], ["Ge", 0.7514, 0.5014, 0.1732], ["Si", 0.1236, 0.1264, 0.1299], ["Si", 0.3764, 0.3736, 0.1299], ["Si", 0.1236, 0.6264, 0.1299], ["Si", 0.3764, 0.8736, 0.1299], ["Si", 0.6236, 0.1264, 0.1299], ["Si", 0.8764, 0.3736, 0.1299], ["Si", 0.6236, 0.6264, 0.1299], ["Si", 0.8764, 0.8736, 0.1299], ["Si", 0.9955, 0.9997, 0.0876], ["Si", 0.2567, 0.2477, 0.0869], ["Si", 0.9939, 0.5015, 0.089], ["Si", 0.2598, 0.7493, 0.0862], ["Si", 0.4904, 0.0057, 0.0873], ["Si", 0.7496, 0.2534, 0.085], ["Si", 0.5019, 0.499, 0.0824], ["Si", 0.7512, 0.7521, 0.0866], ["Ge", 0.1218, 0.374, 0.0489], ["Si", 0.3802, 0.1319, 0.0394], ["Ge", 0.1276, 0.877, 0.0461], ["Si", 0.3787, 0.6263, 0.0375], ["Ge", 0.6276, 0.3706, 0.0338], ["Si", 0.8711, 0.1226, 0.044], ["Ge", 0.6136, 0.8753, 0.0463], ["Si", 0.8842, 0.6328, 0.0435], ["Si", 0.0132, 0.2346, 0.0038], ["Ge", 0.2192, 0.0276, 0.998], ["Si", 0.0485, 0.7138, 0.0057], ["Ge", 0.1948, 0.5406, 0.0047], ["Si", 0.5129, 0.2331, 0.9867], ["Ge", 0.7124, 0.0242, 0.9997], ["Si", 0.5334, 0.7341, 0.9954], ["Ge", 0.7613, 0.5311, 0.9898], ["O", 0.9909, 0.775, 0.7584], ["N", 0.7456, 0.3598, 0.7686], ["O", 0.6166, 0.9159, 0.6424], ["O", 0.0989, 0.5232, 0.7903], ["O", 0.9716, 0.2057, 0.5493], ["Ta", 0.3181, 0.4079, 0.9192], ["N", 0.091, 0.976, 0.8703], ["O", 0.544, 0.2247, 0.8699], ["O", 0.1899, 0.046, 0.7824], ["O", 0.9547, 0.9196, 0.5852], ["N", 0.9181, 0.9712, 0.8084], ["Sc", 0.405, 0.2138, 0.6869], ["Sc", 0.6331, 0.1718, 0.6257], ["O", 0.4399, 0.1842, 0.6264], ["O", 0.2404, 0.2402, 0.5562], ["Sc", 0.3336, 0.3421, 0.5154], ["O", 0.9025, 0.642, 0.6329], ["Sc", 0.918, 0.9729, 0.7424], ["O", 0.401, 0.9594, 0.8044], ["Ta", 0.902, 0.3608, 0.5214], ["N", 0.6138, 0.1252, 0.9654], ["N", 0.4169, 0.6455, 0.6617], ["O", 0.8567, 0.6056, 0.8097], ["N", 0.1187, 0.1508, 0.978], ["Ta", 0.9084, 0.7893, 0.8137], ["Sc", 0.396, 0.9188, 0.9132], ["O", 0.655, 0.3487, 0.6113], ["Sc", 0.811, 0.4504, 0.6298], ["N", 0.1148, 0.6151, 0.6984], ["O", 0.6968, 0.1066, 0.5669], ["O", 0.2904, 0.807, 0.8793], ["O", 0.2203, 0.2296, 0.476], ["Sc", 0.4344, 0.168, 0.8215], ["Sc", 0.0985, 0.5869, 0.5263], ["O", 0.7347, 0.805, 0.8045], ["O", 0.2659, 0.7695, 0.483], ["O", 0.8423, 0.5382, 0.9376], ["O", 0.5135, 0.3314, 0.7966], ["O", 0.8136, 0.8583, 0.7038], ["O", 0.2201, 0.4391, 0.6265], ["Ta", 0.9152, 0.0627, 0.8625], ["Sc", 0.2251, 0.7339, 0.6646], ["N", 0.2459, 0.9562, 0.9466], ["O", 0.4077, 0.7447, 0.5686], ["O", 0.0569, 0.8288, 0.6581], ["O", 0.268, 0.0862, 0.7006], ["O", 0.7702, 0.3507, 0.6823], ["O", 0.5855, 0.1219, 0.6888], ["O", 0.46, 0.9861, 0.5678], ["Sc", 0.9338, 0.4643, 0.7708], ["O", 0.144, 0.1374, 0.6217], ["Sc", 0.564, 0.0897, 0.5246], ["Sc", 0.8099, 0.6133, 0.5131], ["O", 0.7179, 0.7068, 0.4725], ["N", 0.1895, 0.4809, 0.9502], ["O", 0.7216, 0.479, 0.8551], ["Sc", 0.6828, 0.8291, 0.9192], ["N", 0.1526, 0.6871, 0.5891], ["O", 0.3677, 0.3727, 0.4472], ["Sc", 0.6224, 0.1908, 0.7508], ["O", 0.8216, 0.133, 0.6393], ["Ta", 0.2248, 0.9523, 0.8306], ["Sc", 0.5916, 0.3976, 0.5518], ["Sc", 0.9046, 0.2279, 0.6875], ["O", 0.7601, 0.9007, 0.9681], ["O", 0.1208, 0.6168, 0.4522], ["Ta", 0.8649, 0.5801, 0.879], ["Sc", 0.3119, 0.0932, 0.5913], ["Sc", 0.9389, 0.7028, 0.6952], ["O", 0.8707, 0.8753, 0.4459], ["O", 0.2115, 0.7882, 0.8066], ["O", 0.2923, 0.8006, 0.7218], ["O", 0.3456, 0.5889, 0.7693], ["O", 0.9817, 0.3567, 0.6441], ["Sc", 0.1678, 0.67, 0.7583], ["Sc", 0.364, 0.9755, 0.7421], ["Ta", 0.6935, 0.4623, 0.7247], ["Sc", 0.6649, 0.6324, 0.817], ["O", 0.6448, 0.647, 0.9776], ["O", 0.4318, 0.159, 0.7502], ["Sc", 0.1741, 0.4168, 0.837], ["N", 0.4283, 0.3193, 0.9542], ["O", 0.0399, 0.431, 0.5532], ["Sc", 0.6709, 0.3192, 0.834], ["Sc", 0.1731, 0.1157, 0.911], ["O", 0.6068, 0.0935, 0.8029], ["Sc", 0.8707, 0.0774, 0.5832], ["O", 0.5708, 0.9455, 0.8817], ["O", 0.4624, 0.9688, 0.4818], ["O", 0.5032, 0.8084, 0.9514], ["N", 0.5163, 0.3968, 0.7016], ["N", 0.6295, 0.1164, 0.4589], ["Ta", 0.6638, 0.9528, 0.6976], ["Sc", 0.1148, 0.8207, 0.9091], ["Ta", 0.9977, 0.7555, 0.5994], ["O", 0.7731, 0.0806, 0.73], ["Sc", 0.0388, 0.3613, 0.922], ["O", 0.9426, 0.6916, 0.5443], ["O", 0.0258, 0.0857, 0.7088], ["O", 0.7254, 0.6952, 0.8797], ["O", 0.8127, 0.2695, 0.4791], ["Sc", 0.4571, 0.7008, 0.7291], ["N", 0.7813, 0.4515, 0.5494], ["N", 0.9394, 0.4982, 0.4821], ["N", 0.9711, 0.7284, 0.8673], ["O", 0.0223, 0.3275, 0.7319], ["O", 0.0284, 0.0377, 0.4745], ["O", 0.4715, 0.4822, 0.591], ["Sc", 0.1285, 0.4362, 0.682], ["Sc", 0.6528, 0.1091, 0.8978], ["Sc", 0.354, 0.873, 0.5245], ["O", 0.9939, 0.4541, 0.8684], ["O", 0.5274, 0.476, 0.4925], ["O", 0.6715, 0.5597, 0.6584], ["O", 0.2655, 0.5072, 0.5305], ["N", 0.2108, 0.3022, 0.8916], ["O", 0.3169, 0.5138, 0.8642], ["O", 0.2552, 0.3024, 0.7954], ["Sc", 0.1416, 0.0074, 0.6625], ["O", 0.2303, 0.9958, 0.5414], ["Sc", 0.1257, 0.1195, 0.5172], ["O", 0.7889, 0.1885, 0.8572], ["Sc", 0.1683, 0.2043, 0.7444], ["O", 0.8073, 0.9739, 0.8936], ["Ta", 0.5144, 0.5021, 0.6505], ["Sc", 0.316, 0.5863, 0.5843], ["Sc", 0.3841, 0.402, 0.7597], ["Sc", 0.4585, 0.8563, 0.6146], ["O", 0.2677, 0.3333, 0.7109], ["O", 0.2973, 0.9198, 0.6351], ["Sc", 0.1159, 0.316, 0.5972], ["O", 0.0027, 0.1854, 0.895], ["O", 0.9405, 0.3262, 0.973], ["O", 0.5087, 0.7301, 0.8234], ["O", 0.3208, 0.0626, 0.8683], ["Sc", 0.5793, 0.9103, 0.813], ["O", 0.8513, 0.5529, 0.7227], ["O", 0.4912, 0.254, 0.5332], ["N", 0.5424, 0.8831, 0.7331], ["O", 0.607, 0.5966, 0.7529], ["Sc", 0.3442, 0.6772, 0.8348], ["O", 0.0298, 0.7545, 0.9575]]}, "definitions": "The barrier for holes is the channel's valence edge less the insulator's, and that for electrons is the insulator's conduction edge less the channel's. By our own rule, the glass's valence edge passes over one filled level for every 20 anions, which in oxides usually puts it 0.2 to 0.7 eV under the highest, and with nitrogen can put it further. Its conduction edge passes over up to as many empty levels that are spread over fewer than ten atoms.", "run_times": ["r²SCAN and HSE06 on the channel's crystal in our DFT code (8 atoms): 120 s on 16 vCPUs (Intel Xeon).", "melt, quench and vibrations of the glass with PET-MAD, 6 runs (102 atoms): 1,749 to 1,848 s each on 4 vCPUs (AMD EPYC).", "r²SCAN relaxation of the glass in our DFT code, 6 runs (102 atoms): 150 to 607 s each on 16 vCPUs (AMD EPYC).", "levels of the glass in our DFT code, once with HSE06 and twice with dielectric-dependent PBE0, 6 runs (102 atoms): 208 to 422 s each on 16 vCPUs (AMD EPYC, Intel Xeon).", "melt and quench of the insulator on the channel with PET-MAD, 10 runs (230 atoms): 471 to 2,065 s each on 16 vCPUs (AMD EPYC, Intel Xeon).", "r²SCAN relaxation of the stack in our DFT code, 10 runs (230 atoms): 174 to 432 s each on 16 vCPUs (AMD EPYC, Intel Xeon)."]}